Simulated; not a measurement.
{"material": "amorphous Ba₀.₉La₀.₁O₁.₀₅ on GaN", "family": "amorphous insulators on GaN and silicon carbide", "design": {"channel": "GaN", "host": "Ba", "guest": "La", "share": 0.1, "nitrogen": 0}, "what": "one cell of amorphous Ba₀.₉La₀.₁O₁.₀₅", "formula": "Ba39La4O45", "method": "Quenched from the melt with the learned potential PET-MAD, which also gave the vibrations, and relaxed with its cell in r²SCAN (our DFT code). The gap with vibrations is from one snapshot, so its difference from the gap at rest is noisy. A gap is at Γ. It passes over one filled level for every 20 anions, and up to as many empty ones that are spread over fewer than ten atoms. Our DFT code is version 0.2.0, and VASP is version 6.6.1, in our patched build r10. PET-MAD gives forces in two ways, as the gradient of its energy and by a quicker direct prediction, which needn't agree with it. This cell was quenched with the gradient, and the glasses in the method's own check against measurements with the direct forces. The optical permittivity is from r²SCAN in VASP.", "check_against_measurements": {"summary": "Barriers for holes were compared with 18 photoemission values from three groups, mostly of simple oxides on GaN. A change of insulator within one group's values was 0.63 eV off, against 1.03 eV for predicting no change, but among the metal oxides alone it was hardly better than predicting no change. Barriers for electrons failed the same check (1.6 eV off, no better than no change), and oxynitrides, the interface's own dipole and the other properties are unchecked.", "properties": {"barrier for holes": {"bar": "missed, with an error in a change of 0.63 eV, where 0.5 was allowed and predicting no change gives 1.03", "least_change_taken_as_resolved": "0.65 eV"}}, "failed": {"barrier for electrons": "an error in a change of 1.63 eV, against a bar of 0.50 and 1.60 for predicting no change"}}, "known_limit": "Against 12 measured cases on GaN and SiC, ten of this method's conduction edges were within about 0.8 eV, as often high as low. MgO's was about 3 eV too low, and that of an oxide of Al and Ti 1.5 eV too high. So a change in the barrier for electrons between insulators was no better than predicting none.", "caveats": ["By our own rule, a cell is partly crystallised if its cations' strongest Bragg peak is over half a perfect crystal's. Glassy ones have 0.15 to 0.4 of it, and some lie between.", "The hybrid's gaps of these glasses can miss those of real films by about 2 eV either way. Silica's is 9.9 eV against a measured 8.9 (Afanas'ev and Stesmans, 2000), and MgO's barriers on GaN are 2.3 eV for holes and 0.1 for electrons, against a measured 1.2 and 2.8 (Supardan and colleagues, 2019)."], "quench_ps": 13.8, "partly_crystallised": false, "density_g_cm3": 5.419, "optical_permittivity_zz": 3.822, "gap_ev": {"r2scan": 2.637, "hse06": 3.535, "dielectric_dependent_pbe0": 4.355, "dielectric_dependent_pbe0_with_vibrations": 4.136}, "cations": {"Ba": {"anions_around": 4.846, "median_bond_angstrom": 2.669}, "La": {"anions_around": 5.25, "median_bond_angstrom": 2.381}}, "largest_force_left_ev_angstrom": 0.055, "structure_from_learned_potential": {"lattice_angstrom": [[12.682, 0.0, 0.0], [0.0, 12.682, 0.0], [0.0, 0.0, 12.682]], "sites_fractional": [["O", 0.8184, 0.5995, 0.5801], ["O", 0.9899, 0.5476, 0.4012], ["Ba", 0.0476, 0.9534, 0.1656], ["O", 0.4149, 0.0666, 0.1621], ["O", 0.2515, 0.2322, 0.6691], ["Ba", 0.6477, 0.3773, 0.2299], ["Ba", 0.7913, 0.8939, 0.2834], ["Ba", 0.526, 0.1954, 0.0199], ["O", 0.5115, 0.0037, 0.9137], ["O", 0.9662, 0.7301, 0.1501], ["Ba", 0.4163, 0.1446, 0.765], ["O", 0.7348, 0.5659, 0.2455], ["Ba", 0.9031, 0.4182, 0.6072], ["Ba", 0.6836, 0.224, 0.6078], ["Ba", 0.5904, 0.9115, 0.0847], ["Ba", 0.7728, 0.3427, 0.8976], ["O", 0.2959, 0.6811, 0.3205], ["O", 0.1254, 0.4596, 0.1672], ["O", 0.0722, 0.0142, 0.6706], ["Ba", 0.9053, 0.5261, 0.1438], ["O", 0.2266, 0.8794, 0.146], ["O", 0.3479, 0.2817, 0.9093], ["O", 0.0736, 0.3275, 0.8847], ["O", 0.0751, 0.4867, 0.697], ["Ba", 0.3035, 0.4752, 0.2866], ["O", 0.8334, 0.5567, 0.9571], ["Ba", 0.4083, 0.4586, 0.999], ["Ba", 0.5044, 0.8099, 0.8302], ["Ba", 0.3031, 0.9999, 0.0055], ["Ba", 0.2604, 0.9471, 0.5632], ["O", 0.7267, 0.41, 0.71], ["O", 0.4782, 0.7558, 0.6224], ["O", 0.6703, 0.1622, 0.1591], ["Ba", 0.0304, 0.6565, 0.5955], ["O", 0.9303, 0.2523, 0.4981], ["La", 0.8412, 0.1391, 0.1108], ["O", 0.6897, 0.7858, 0.9085], ["Ba", 0.1706, 0.2977, 0.0463], ["O", 0.8043, 0.9546, 0.0804], ["Ba", 0.0881, 0.7027, 0.302], ["Ba", 0.2635, 0.1074, 0.3015], ["O", 0.2391, 0.529, 0.9065], ["O", 0.3553, 0.4711, 0.6686], ["Ba", 0.7829, 0.6449, 0.7768], ["Ba", 0.1148, 0.1819, 0.5423], ["O", 0.8497, 0.1543, 0.9265], ["O", 0.4644, 0.471, 0.185], ["O", 0.9706, 0.7186, 0.7945], ["O", 0.1934, 0.7655, 0.6269], ["O", 0.1395, 0.0042, 0.4198], ["O", 0.5064, 0.5954, 0.8563], ["O", 0.2271, 0.2861, 0.3768], ["Ba", 0.8769, 0.792, 0.9852], ["La", 0.8188, 0.1889, 0.3716], ["O", 0.109, 0.0925, 0.0309], ["Ba", 0.335, 0.6535, 0.5134], ["Ba", 0.1165, 0.8554, 0.7877], ["Ba", 0.5348, 0.3985, 0.7787], ["Ba", 0.7118, 0.0307, 0.8585], ["O", 0.4784, 0.7434, 0.0999], ["O", 0.869, 0.3036, 0.2137], ["Ba", 0.5878, 0.8863, 0.4968], ["O", 0.658, 0.2681, 0.4036], ["Ba", 0.0402, 0.37, 0.3258], ["O", 0.6252, 0.1982, 0.8236], ["La", 0.8222, 0.6411, 0.4039], ["Ba", 0.5423, 0.642, 0.2827], ["O", 0.4667, 0.5226, 0.4399], ["Ba", 0.3801, 0.8649, 0.2732], ["O", 0.9087, 0.0584, 0.2718], ["Ba", 0.2868, 0.7088, 0.0596], ["O", 0.7482, 0.0321, 0.4557], ["O", 0.6565, 0.7111, 0.4398], ["O", 0.5894, 0.8992, 0.2888], ["O", 0.5029, 0.2464, 0.6298], ["Ba", 0.957, 0.9641, 0.5004], ["Ba", 0.0302, 0.1383, 0.849], ["Ba", 0.3875, 0.3405, 0.5147], ["Ba", 0.3204, 0.643, 0.7707], ["O", 0.6047, 0.3921, 0.9882], ["Ba", 0.5938, 0.5846, 0.5767], ["La", 0.2199, 0.3801, 0.7657], ["O", 0.2935, 0.8196, 0.8928], ["O", 0.933, 0.7891, 0.4142], ["Ba", 0.6297, 0.6055, 0.0155], ["Ba", 0.039, 0.5383, 0.8909], ["O", 0.3967, 0.0014, 0.4283], ["Ba", 0.553, 0.0995, 0.3222]]}, "structure_after_r2scan": {"lattice_angstrom": [[12.291, 0.072, 0.276], [0.072, 12.457, -0.742], [0.276, -0.742, 13.323]], "sites_fractional": [["O", 0.8, 0.6347, 0.5735], ["O", 0.9907, 0.5594, 0.4008], ["Ba", 0.0367, 0.921, 0.14], ["O", 0.4332, 0.0749, 0.1509], ["O", 0.234, 0.1389, 0.7596], ["Ba", 0.6848, 0.3883, 0.2479], ["Ba", 0.7878, 0.9044, 0.2811], ["Ba", 0.5299, 0.1981, 0.0194], ["O", 0.523, 0.0081, 0.9122], ["O", 0.0314, 0.699, 0.0975], ["Ba", 0.4572, 0.0844, 0.7371], ["O", 0.7634, 0.5916, 0.2406], ["Ba", 0.8486, 0.4303, 0.5591], ["Ba", 0.7014, 0.2024, 0.5983], ["Ba", 0.59, 0.9101, 0.069], ["Ba", 0.7693, 0.3299, 0.8855], ["O", 0.3073, 0.6876, 0.3271], ["O", 0.1772, 0.4611, 0.1988], ["O", 0.0211, 0.972, 0.6849], ["Ba", 0.9186, 0.5249, 0.1202], ["O", 0.2276, 0.9051, 0.1512], ["O", 0.3217, 0.2639, 0.9898], ["O", 0.0688, 0.3181, 0.8985], ["O", 0.037, 0.4701, 0.6578], ["Ba", 0.3323, 0.4864, 0.3456], ["O", 0.8286, 0.5447, 0.9535], ["Ba", 0.3723, 0.4536, 0.0715], ["Ba", 0.4766, 0.8107, 0.8261], ["Ba", 0.2933, 0.024, 0.0138], ["Ba", 0.2245, 0.9923, 0.6111], ["O", 0.7352, 0.4063, 0.7172], ["O", 0.492, 0.87, 0.6471], ["O", 0.6823, 0.1856, 0.1695], ["Ba", 0.0265, 0.6505, 0.5923], ["O", 0.9529, 0.2661, 0.4731], ["La", 0.8552, 0.1238, 0.0977], ["O", 0.6824, 0.7804, 0.8982], ["Ba", 0.1121, 0.2835, 0.0787], ["O", 0.8026, 0.9399, 0.0818], ["Ba", 0.1077, 0.6771, 0.2806], ["Ba", 0.2375, 0.0959, 0.3474], ["O", 0.2513, 0.5118, 0.8979], ["O", 0.3373, 0.3669, 0.6898], ["Ba", 0.7725, 0.6221, 0.7679], ["Ba", 0.1302, 0.2835, 0.5826], ["O", 0.8285, 0.1428, 0.9299], ["O", 0.4949, 0.4624, 0.2271], ["O", 0.9668, 0.7029, 0.8035], ["O", 0.2051, 0.7414, 0.6408], ["O", 0.1266, 0.0836, 0.4953], ["O", 0.5254, 0.5992, 0.778], ["O", 0.2558, 0.2981, 0.4206], ["Ba", 0.8714, 0.7594, 0.9791], ["La", 0.8388, 0.1955, 0.3583], ["O", 0.0631, 0.0793, 0.0267], ["Ba", 0.3471, 0.7569, 0.5069], ["Ba", 0.1114, 0.8395, 0.7937], ["Ba", 0.535, 0.39, 0.7726], ["Ba", 0.7198, 0.0008, 0.8375], ["O", 0.4721, 0.7174, 0.088], ["O", 0.9171, 0.3077, 0.1947], ["Ba", 0.5618, 0.9488, 0.4801], ["O", 0.6978, 0.3209, 0.4246], ["Ba", 0.0608, 0.379, 0.3355], ["O", 0.6378, 0.1749, 0.78], ["La", 0.8257, 0.6682, 0.4026], ["Ba", 0.5628, 0.6619, 0.2594], ["O", 0.4177, 0.5558, 0.5263], ["Ba", 0.3795, 0.8601, 0.2487], ["O", 0.925, 0.0577, 0.2566], ["Ba", 0.253, 0.7073, 0.0271], ["O", 0.7589, 0.0559, 0.4429], ["O", 0.6434, 0.7433, 0.4246], ["O", 0.5853, 0.9232, 0.2686], ["O", 0.515, 0.1562, 0.5706], ["Ba", 0.9533, 0.9846, 0.5071], ["Ba", 0.0258, 0.1173, 0.8424], ["Ba", 0.4325, 0.33, 0.5194], ["Ba", 0.317, 0.5745, 0.7172], ["O", 0.5647, 0.3966, 0.9575], ["Ba", 0.5866, 0.6603, 0.5846], ["La", 0.2529, 0.3145, 0.8411], ["O", 0.2795, 0.8328, 0.9031], ["O", 0.9418, 0.8061, 0.381], ["Ba", 0.6028, 0.6033, 0.9713], ["Ba", 0.0359, 0.515, 0.8493], ["O", 0.3541, 0.9601, 0.4305], ["Ba", 0.5446, 0.1218, 0.2929]]}, "run_times": ["r²SCAN and HSE06 on the channel's crystal in our DFT code (4 atoms): 11 s on 16 vCPUs (Intel Xeon).", "melt and quench of the insulator on the channel with PET-MAD, 10 runs (269 atoms): 839 to 2,371 s each on 16 vCPUs (AMD EPYC).", "r²SCAN relaxation of the stack in our DFT code, 10 runs (359 atoms): 612 to 1,349 s each on 16 vCPUs (AMD EPYC, Intel Xeon).", "melt, quench and vibrations of the glass with PET-MAD, on its energy's gradient, 6 runs (88 atoms): 2,775 to 2,892 s each on 4 vCPUs (AMD EPYC).", "r²SCAN relaxation of the glass in our DFT code, 6 runs (88 atoms): 166 to 619 s each on 16 vCPUs (AMD EPYC).", "levels of the glass in our DFT code, once with HSE06 and twice with dielectric-dependent PBE0, 6 runs (88 atoms): 347 to 526 s each on 16 vCPUs (AMD EPYC, Intel Xeon)."]}